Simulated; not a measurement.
{"formula": "LaMnSi2", "space_group": "Cmcm", "property": "Bader charges", "method": {"name": "r²SCAN, with Bader's analysis of the density", "program": "our DFT code", "known_error": "In our tests on over 100 crystals, our DFT code's and VASP's mean charges of an element differed by 0.01 e in the median, and by about 0.3 e at most, in perchlorates, where our DFT code's match a calculation with all the electrons."}, "notes": ["Sites are numbered by element in the order of the structure's list, and are given only where an element's atoms differ by 0.05 e or more.", "A Bader charge is not an oxidation state: in a salt it's usually smaller, and in an alloy it also counts how the atoms share the space.", "Our own script averages the atoms' charges, and gives any maximum of the density on a bond between two like atoms of a non-metal or metalloid to those atoms.", "Electrons between the atoms, as in an electride, count as an atom's unless the density has a maximum there.", "The remaining notes are on the crystal's structure and ground state.", "r²SCAN can give a metal moments that are too large, or that the real one lacks, and can choose the wrong order."], "structure": {"cell": {"a": 4.267, "b": 17.693, "c": 4.159}, "sites": [["La", "4c", 0, 0.0995, 0.25], ["Mn", "4c", 0, 0.7508, 0.25], ["Si", "4c", 0, 0.3272, 0.25], ["Si", "4c", 0, 0.4668, 0.25]], "relaxed_in": "r²SCAN", "starting_structure": "a measured one from the Crystallography Open Database"}, "values": {"mean_charges_e": {"La": 1.44, "Mn": 0.37, "Si": -0.91}, "charges_of_unlike_sites_e": {"Si1": -1.01, "Si2": -0.8}, "mean_basin_volumes_Å3": {"La": 21.7, "Mn": 14.3, "Si": 21.2}}, "ground_state": {"method": "r²SCAN", "program": "our DFT code", "energy_above_hull_meV_per_atom": 0, "magnetic_order": "antiferromagnetic"}, "run_times": {"this_property": ["Our DFT code, r²SCAN single point with Bader charges (16 atoms, 288 k-points, spin-polarised): 41 s on 16 vCPUs (AMD EPYC)."]}}